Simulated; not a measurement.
{"formula": "MgGeO3", "space_group": "Cmcm", "property": "point defect", "of": {"defect": "Mg vacancy"}, "method": {"name": "r²SCAN supercell at one k-point, searched from several starting structures in PBEsol, corrected for its size, and set against HSE06's band edges", "program": "VASP 6.6.1, with our DFT code for the band edges and the permittivity, and pydefect 0.10.1 for the correction", "known_error": "This sort of defect wasn't checked systematically, but donors' levels deeper than 0.1 eV were 0.4 eV from measured ones on average, and anion vacancies' 0.6 eV; formation energies were 0.5 eV off for Schottky and Frenkel pairs, nearly all in halides, and a like calculation of neutral oxygen vacancies was 0.8 eV off."}, "notes": ["Charges from +2 to −2 were calculated, in a supercell of 120 atoms whose images lie 10.9 Å apart. There, at one mean-value k-point, away from Γ, VASP relaxed 40 defect structures with PBEsol, and then, with r²SCAN, the best at each charge that the defect held. A relaxation stops, often at its first step in the second functional, once it is predicted to gain under 4 meV more in the first or 8 meV in the second, and that gain is counted. One that runs out of steps may have up to 50 meV left. The size correction (after Kumagai and Oba) uses a static permittivity of 11 to 36 by axis.", "Only the nearest neighbours are listed, so longer bonds may be left out.", "The remaining notes are on the crystal's structure and ground state.", "The gap in r²SCAN is typically 20 to 30% too narrow, by our tests."], "caution": "Some of these results are doubtful; see the notes after them.", "values": {"stable_charges": null, "transition_levels": null, "formation_energy_with_fermi_level_at_valence_band_top_eV": null, "formation_energy_with_fermi_level_in_mid_gap_eV": null}, "structure": {"cell": {"a": 2.809, "b": 9.342, "c": 6.931}, "sites": [["Mg", "4c", 0, 0.26, 0.25], ["Ge", "4a", 0, 0, 0], ["O", "4c", 0, 0.9169, 0.25], ["O", "8f", 0, 0.3691, 0.5599]], "relaxed_in": "r²SCAN", "starting_structure": "a calculated one from the Materials Project"}, "ground_state": {"method": "r²SCAN", "program": "our DFT code", "energy_above_hull_meV_per_atom": 140, "magnetic_order": "none"}, "notes_on_the_results": {"notes": ["The band edges are HSE06's, by our DFT code, 4.7 eV apart. Aligned by the mean electrostatic potential, HSE06's valence-band top lies 0.85 eV below r²SCAN's, and its conduction-band bottom 0.23 eV above r²SCAN's, whose gap is 3.65 eV with the supercell's settings. Unless it is said below, a deep level stays put while those edges move, so its depth changes by that edge's shift.", "The defect's levels aren't settled, since at a charge of 0 a run didn't finish or didn't settle.", "The study goes on without counting those runs of the defect, so none of the numbers below is settled. As the Fermi level rises through the gap, the defect's charge goes from +2 to −1, then −2. (+2/−1) isn't settled: it comes out 0.70 eV above the valence-band top and 4.03 eV below the conduction-band bottom, but would move towards the trapped hole's level by as much as that one is too deep, divided by its change of charge. The crossing (+2/−2) doesn't depend on that, and lies 1.00 eV above the valence-band top. (−1/−2) lies 1.87 eV above the valence-band top and 2.86 eV below the conduction-band bottom: its hole traps itself on a single O (one with 2 Ge and 1 Mg neighbours). That comes from the closed shell's own orbital, counted from the band edge, which avoids the self-interaction that spreads such a carrier. This level moves with that edge, so HSE06's shift is no part of its depth.", "At a charge of −2, its 8 nearest O (at first 2.03 to 2.38 Å away) move about 0.1 Å outwards. At a charge of +2, one O atom nearby moves 1.6 Å towards the site, and then has 2 O at 1.44 to 1.53 Å. At a charge of −1 the defect has the trapped hole. 77% of its orbital is on one O. The O's 2 bonds to Ge, of 1.84 Å, lengthen by 0.13 Å, and its bond to Mg, of 1.94 Å, lengthens by 0.09 Å.", "Formation energy, not settled: 0.91 eV with the Fermi level in mid-gap (1.66 eV at the valence-band top and −3.82 eV at the conduction-band bottom), under the conditions of growth that favour the defect most, with a chemical potential, counted from the element at 0 K, of −5.16 eV for Mg, in equilibrium with O₂ gas at 1000 K and 1 bar, solid GeO₂ from the Materials Project and solid Mg₂GeO₄ from the Materials Project. Under the conditions that favour it least, it costs 1.63 eV more. Where the energy is below zero, the defect would form until it had moved the Fermi level. These energies put the crystal 132 meV per atom above its competing phases of other formulas, so it is taken as level with them, which narrows the chemical potentials' range or fixes them.", "At a charge of −1 the defect can capture an electron from the conduction-band bottom, which frees 2.86 eV. Its luminescence isn't settled, since its levels aren't, so these numbers are only for information. The atoms then move, by 2.1 amu^½ Å in mass-weighted distance, and give 1.33 eV to phonons, so the emission peaks at 1.53 eV. Of that relaxation, 0.36 eV is the correction for the cell's size, mostly for the ions' polarisation beyond it. The motion and its forces are only those within the cell. By the forces that set off that motion, the phonons' mean energy is 62 meV, and so the Huang–Rhys factor is 21. That makes the band 0.68 eV wide at half its height in the cold, and 0.74 eV at 300 K. The two states' parabolas cross 0.44 eV up, which is the classical barrier to capture without light. Any error in HSE06's gap passes into these energies.", "At a charge of +2 and 0 at least one starting structure didn't settle, or rearranged the whole cell, and is left out. At a charge of 0 or above, the vacancy's holes can bond the anions around it in many ways. So further starting structures brought those anions together, or moved one towards the empty site. The most promising new structures, if any, were also relaxed in r²SCAN, and count where it finds them clearly lower. A still lower one isn't ruled out.", "The remaining notes are on the crystal's structure and ground state.", "The crystal lies 140 meV per atom above another structure of this formula, a measured one (COD 9000963) in space group C2/c."]}, "run_times": {"this_property": ["Our DFT code, r²SCAN single point (10 atoms, 120 k-points): 8 s on 4 vCPUs (AMD EPYC).", "Our DFT code, HSE06 single point with band energies (10 atoms, 81 k-points, bands at 4 k-points): 24 s on 16 vCPUs (AMD EPYC).", "Our DFT code, r²SCAN single point with band energies (10 atoms, 300 k-points, bands at 4 k-points): 18 s on 4 vCPUs (AMD EPYC).", "Our DFT code, r²SCAN DFPT Γ-point phonons, permittivity and Born charges with their ground state (10 atoms, 120 k-points, further k-points of its own for the field's response): 12 s on 16 vCPUs (AMD EPYC).", "pydefect, finite-size charge corrections, 40 runs: 2 to 8 s each on 4 vCPUs (AMD EPYC), summing to 2.1 min.", "Its runs, timed or not, include those on the perfect crystal, and any on an element, but not those behind its hull of competing phases."]}}